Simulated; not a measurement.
{"formula": "BaY2O4", "space_group": "Pnma", "property": "point defect", "of": {"defect": "Ba on Y's site", "site": ["Y", "4c", 0.0735, 0.25, 0.3889]}, "method": {"name": "DD-RSH-CAM supercell at one k-point, with the atoms relaxed from where r²SCAN left them after a search in PBEsol, and corrected for its size, with r²SCAN's changes of energy in a larger supercell of 168 atoms", "program": "VASP 6.6.1, with our DFT code for the band gap and the permittivities, and pydefect 0.10.1 for the correction", "known_error": "This sort of defect wasn't checked systematically, but donors' levels deeper than 0.1 eV were 0.4 eV from measured ones on average, and anion vacancies' 0.2 eV; those tests had no larger supercell and no relaxation in the hybrid."}, "notes": ["An element's sites are numbered in the order in which the structure lists them.", "The remaining notes are on the crystal's structure and ground state.", "The gap in r²SCAN is typically 20 to 30% too narrow, by our tests."], "caution": "Some of these results are doubtful; see the notes after them.", "values": {"stable_charges": null, "transition_levels": null}, "structure": {"cell": {"a": 10.412, "b": 3.455, "c": 12.127}, "sites": [["Ba", "4c", 0.2468, 0.25, 0.1491], ["Y", "4c", 0.0735, 0.25, 0.3889], ["Y", "4c", 0.078, 0.25, 0.8911], ["O", "4c", 0.0709, 0.25, 0.5742], ["O", "4c", 0.2906, 0.25, 0.8405], ["O", "4c", 0.384, 0.25, 0.5183], ["O", "4c", 0.4813, 0.25, 0.283]], "relaxed_in": "r²SCAN", "starting_structure": "a calculated one from the Materials Project"}, "ground_state": {"method": "r²SCAN", "program": "our DFT code", "energy_above_hull_meV_per_atom": 0, "magnetic_order": "none"}, "notes_on_the_results": {"notes": ["Charges from +3 to −1 were calculated, in a supercell of 84 atoms whose images lie 10.4 Å apart. There, at one mean-value k-point, away from Γ, VASP relaxed 82 defect structures with PBEsol, and then, with r²SCAN, the best at each charge that the defect held. A relaxation stops, often at its first step in the second functional, once it is predicted to gain under 4 meV more in the first or 8 meV in the second, and that gain is counted. One that runs out of steps may have up to 50 meV left. The size correction (after Kumagai and Oba) uses a static permittivity of 17.5 to 18.7 by axis. Each of two sites of Y had its own search through the charges. The numbers here are for the site Y1, on which the defect costs least in r²SCAN, to within 0.05 eV, at a charge of 0.", "VASP then relaxed the perfect cell and six of the defect's structures in DD-RSH-CAM, on the same lattice. The perfect cell's atoms moved by up to 0.04 Å, which gained 0.11 eV, and the defect's structures were given the same moves beforehand. The valence-band top is the perfect cell's highest level, moved by r²SCAN's step from its k-point to the true top. The gap of 6.17 eV is DD-RSH-CAM's by our DFT code on r²SCAN's structure, plus the 0.01 eV by which relaxing widened it at the cell's k-point. DD-RSH-CAM's share of exact exchange falls from 100% at short range to 25% at long range, which is the inverse of the crystal's electronic permittivity, and is half way between at 0.3 Å.", "With r²SCAN, VASP also relaxed the states that are stable or nearly so in a larger supercell, of 168 atoms whose images lie 14.7 Å apart, and corrected them likewise. That changed their energies by −0.02 eV at +2, −0.04 eV at +1, −0.05 eV at 0 and −0.04 eV at −1. DD-RSH-CAM wasn't run in that cell, and its energies at those charges are given the same changes.", "Its levels in DD-RSH-CAM aren't settled, since not every run finished soundly.", "Counting from the valence-band top, the study from r²SCAN's energies, in HSE06's gap of 4.8 eV, has (0/−1) at 1.07 eV. That puts (0/−1) 3.76 eV below HSE06's conduction-band bottom. That study's energy at a charge of 0 isn't plain r²SCAN's, whose self-interaction tends to spread a carrier. The trapped hole's energy is taken from its orbital, as calculated in the same structure without that carrier.", "These further numbers aren't settled. By DD-RSH-CAM's own states, at +2, +1, 0 and −1, (+2/0) lies 1.35 eV above the valence-band top, and (0/−1) lies 1.92 eV above the valence-band top.", "The remaining notes are on the crystal's structure and ground state.", "Learned potentials relaxed some other structures of this formula and put them higher, and DFT didn't calculate them, so one may still be lower."]}, "run_times": {"this_property": ["Our DFT code, r²SCAN DFPT permittivity and Born charges with their ground state (28 atoms, 24 k-points, further k-points of its own for the field's response): 86 s on 4 vCPUs (Intel Xeon 6975P-C).", "Our DFT code, RPA@r²SCAN dielectric matrix at one q-point with its ground state (28 atoms, 3 k-points, 1,820 empty bands, 150 eV screening cutoff): 50 s on 16 vCPUs (AMD EPYC).", "Our DFT code, DD-RSH-CAM single point (28 atoms, 12 k-points): 3.8 min on 16 vCPUs (Intel Xeon).", "Our DFT code, DD-RSH-CAM's screened stand-in single point with band energies (28 atoms, 12 k-points, bands at 4 k-points): 1.9 min on 16 vCPUs (AMD EPYC).", "Our DFT code, r²SCAN single point (28 atoms, 24 k-points): 22 s on 4 vCPUs (Intel Xeon 6975P-C).", "Our DFT code, HSE06 single point with band energies (28 atoms, 12 k-points, bands at 4 k-points): 2.0 min on 16 vCPUs (AMD EPYC).", "Our DFT code, r²SCAN single point with band energies (28 atoms, 48 k-points, bands at 4 k-points): 22 s on 4 vCPUs (Intel Xeon 6975P-C).", "Our DFT code, r²SCAN DFPT Γ-point phonons, permittivity and Born charges with their ground state (28 atoms, 24 k-points, further k-points of its own for the field's response): 56 s on 16 vCPUs (AMD EPYC).", "pydefect, finite-size charge corrections, 105 runs: 2 to 7 s each on 4 vCPUs, summing to 4.5 min.", "Its runs, timed or not, include those on the perfect crystal, and the semilocal search for the defect's structures."]}}